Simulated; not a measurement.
{"film": "amorphous In–Zn oxide (In:Zn = 1:3)", "defect": "one H in an oxygen vacancy", "method": "Plane-wave PAW DFT in VASP 6.6.1, with the potentials In_d, Ga_d_GW, Zn, O and H, at 450 eV, in a periodic amorphous cell of about 72 metal atoms, made self-consistent at the one k-point (¼, ¼, ¼). Each run begins with a rough one in PBEsol, which in a charged cell gives a BRMIX warning, as it starts from neutral atoms. Every run is a single point at a structure that r²SCAN relaxed in our DFT code, in a cell that a learned potential had quenched. A defect's structure is a minimum from a search about one site. It needn't be the lowest there, nor its charge the stable one. The cell has one defect for about 100 O, and a uniform background cancels any charge. Its O are matched to the perfect film's by the least movement, which also names any vacant site, and a distance from the defect is from the nearest of that site and its H. r²SCAN and LAK are meta-GGAs, and HSE06 is a screened hybrid. A quadrupole coupling, as NMR sees it, is C_Q = eQV_zz/h, where V_zz is the largest principal value in size of the electric field gradient at the nucleus, with the atoms at rest and no spin. η is that tensor's asymmetry, from 0 to 1, and near 1 the sign of C_Q means little. Q is 2.85783 for ²H, −25.58 for ¹⁷O, 772 for ¹¹⁵In, 107 for ⁷¹Ga and 122 for ⁶⁷Zn, in mb (Pyykkö, Mol. Phys. 116, 1328, 2018), the last good to 8%. The cores are frozen, so their polarisation is left out. The atoms described are any H, any hydroxyl's O, the nearest metal to any H on metal and, where electrons are trapped, the nearby metal or pair of metals whose spheres gain most s electrons in r²SCAN. Beside an H, those must also match the metals that hold the electrons in our DFT code. If that leaves no O or no metal, the most changed one is added, which is that within 4 Å whose 1s level the defect moves most, up or down. In, Ga and Zn count as bonded to O within 2.65, 2.35 and 2.5 Å, and to H within 2.45, 2.2 and 2.25, and H to O within 1.3.", "film's_making": "The film is modelled by 7 cubic, periodic and stoichiometric cells of 153 atoms, with no surface and no hydrogen of their own. A learned potential cooled each from a melt, at 30 K/ps from 1,900 to 700 K, at no pressure. Most compositions were cooled more slowly, but those like this one then tend to crystallise. 3 more of this film's cells were dropped for beginning to crystallise. r²SCAN relaxed the cells to zero pressure, though a cube keeps a shear stress of about 1 GPa, and aged them: it put a vacancy (neutral, and +2) or a proton at each O, or a hydride beside each metal atom, relaxed, undid that and relaxed again, and kept any form that was over 0.04 eV lower with no O–O or metal–metal bond. A wider search can still find lower ones. A sputtered or ALD film isn't made so, and its structure may differ.", "known_errors": "Against PySCF's r²SCAN with all electrons in 11 small molecules, the gradients at In, Ga and Zn were on average 10 to 12% too small with the usual potentials, and 2 to 4% with semicore ones, which free the next s and p shells. With either they were about 4% too small at O, and 3% too large at H. In four cells of amorphous InGaZnO₄, semicore potentials raised In's by 10%, Ga's by 9% and Zn's by 4%. No value here is corrected for that. In five defects' cells with the usual potentials, a cutoff of 600 eV or four k-points moved an element's in r²SCAN by under 1% on average. No larger cell was tried, and no second code has repeated a film.", "lab_check": "Against seven measured couplings of Zn, Ga and O in crystalline oxides and hydroxides, r²SCAN's median miss was 20%, which misses our bar of 15%, LAK's 20% and HSE06's 18%. r²SCAN's were 20 to 26% too small at three Ga, 43% at the one Zn, and up to 17% too large at three O. With semicore potentials, which we tried afterwards, its median miss was 18%. We found none at In or H, or in a film.", "series": "Quadrupole couplings: single H atoms in oxygen vacancies in amorphous In–Zn oxide (In:Zn = 1:3)", "cell": {"name": "cell 1, site 94", "atoms_with_no_defect": "In18 Zn54 O81", "side_Å": 12.35, "film's_density_g/cm³": 6.03}, "charge": "+1", "hydrogen_is": "H on metal", "metals_about_the_vacant_site_in_the_perfect_film": "In2Zn", "atoms_within_4_Å_of_the_defect_or_described_below,_by_their_numbers_in_this_cell,_xyz_in_Å": "the vacant site: -0.23 -0.45 0.09; H 152: 0.00 0.00 0.00; Zn 62: 0.81 -0.22 -1.41; In 11: -1.13 1.10 1.14; O 129: -1.61 -0.73 2.08; Zn 48: 2.15 0.51 1.53; Zn 46: -1.08 -2.65 -1.21; In 7: -0.13 -2.18 2.17; O 94: 0.98 1.68 -1.94; O 123: -0.25 -1.43 -2.47; O 135: 0.63 1.14 2.42; O 127: -0.16 -3.30 0.36; O 116: 1.88 -1.47 1.77; O 113: -2.78 -2.09 -0.49; O 151: -1.09 2.93 -0.31; O 145: -3.12 0.90 0.22; O 90: 2.54 -1.23 -1.58; Zn 71: 1.89 2.71 -0.52; O 143: 3.17 1.22 0.05; Zn 31: -2.99 -1.98 1.50; Zn 35: -3.40 -0.41 -1.29; Zn 28: 2.95 -2.13 0.22; Zn 55: -0.46 2.97 -2.20", "about_this_form": ["The film doesn't go back once this defect is undone, so its changes include a lasting rearrangement."], "nuclei": [{"nucleus": "²H of atom 152", "is": "an H on metal", "neighbours_(and_how_many_O_each_metal_has)": "Zn at 1.64 Å (3 O), In at 1.95 Å (5 O); nearest O at 2.73 and 2.74 Å", "C_Q_MHz": {"r²SCAN": 0.075, "LAK": 0.078, "HSE06": 0.078}, "η": {"r²SCAN": 0.08, "LAK": 0.08, "HSE06": 0.08}}, {"nucleus": "¹⁷O of atom 123", "is": "the most changed O within 4 Å", "neighbours_(and_how_many_O_each_metal_has)": "Zn at 1.88 Å (3 O), Zn at 1.94 Å (3 O), Zn at 1.94 Å (4 O), Zn at 2.07 Å (5 O)", "from_the_defect_Å": 2.75, "in_the_perfect_film": "Zn at 1.92 Å (4 O), Zn at 1.93 Å (4 O), Zn at 1.96 Å (4 O), Zn at 2.02 Å (5 O)", "moved_from_there_Å": 0.22, "in_the_perfect_film_in_r²SCAN": {"C_Q_MHz": 2.1, "η": 0.67}, "C_Q_MHz": {"r²SCAN": 3.14, "LAK": 2.91, "HSE06": 3.29}, "η": {"r²SCAN": 0.48, "LAK": 0.52, "HSE06": 0.46}}, {"nucleus": "⁶⁷Zn of atom 62", "is": "the nearest metal to an H on metal", "neighbours": "O at 1.94, 1.98 and 2.01 Å; H at 1.64 Å; nearest metal Zn at 2.90 Å", "from_the_defect_Å": 1.64, "in_the_perfect_film": "O at 1.92, 1.92, 1.97 and 2.05 Å; nearest metal Zn at 2.95 Å", "moved_from_there_Å": 0.16, "in_the_perfect_film_in_r²SCAN": {"C_Q_MHz": 17.3, "η": 0.47}, "C_Q_MHz": {"r²SCAN": 13.4, "LAK": 13.6, "HSE06": 13.6}, "η": {"r²SCAN": 0.92, "LAK": 0.92, "HSE06": 0.94}}], "other_atoms_within_4_Å": {"columns": "the atom (and its neighbours), its distance from the defect in Å, C_Q in MHz in the perfect film in r²SCAN, the same here in r²SCAN, LAK and HSE06, and η here in r²SCAN", "rows": ["In 11 (5 O and 1 H, was 6 O) 1.95 285 65 63 68 0.35", "O 129 (In2Zn, was In3Zn) 2.44 -0.96 3.75 3.44 4.01 0.49", "Zn 48 (4 O) 2.69 -24.8 -23.9 -24.2 -24.8 0.82", "Zn 46 (4 O) 2.69 -20.3 15.8 16.0 16.1 0.55", "In 7 (5 O) 2.71 179 213 211 224 0.41", "O 94 (Zn4) 2.74 3.02 2.71 2.61 2.76 0.57", "O 135 (In2Zn2) 2.75 1.25 1.24 1.22 1.25 0.98", "O 127 (InZn3) 2.86 -1.82 2.77 2.57 2.89 0.38", "O 116 (In2Zn2) 2.88 -1.40 -2.50 -2.35 -2.65 0.47", "O 113 (Zn4) 3.09 1.59 1.25 1.26 1.28 0.35", "O 151 (In2Zn2) 3.14 3.31 3.46 3.32 3.57 0.21", "O 145 (In2Zn2) 3.19 1.66 1.71 1.60 1.78 0.94", "O 90 (Zn4) 3.24 -2.33 -2.54 -2.49 -2.58 0.51", "Zn 71 (4 O) 3.35 -20.6 -22.0 -22.5 -22.9 0.82", "O 143 (InZn3) 3.40 3.15 3.19 3.02 3.30 0.49", "Zn 31 (4 O) 3.46 9.7 -13.9 -14.1 -14.5 0.25", "Zn 35 (4 O) 3.46 45.5 46.8 47.8 47.1 0.17", "Zn 28 (4 O) 3.60 -15.0 -14.4 -14.6 -15.0 0.47", "Zn 55 (4 O) 3.73 20.2 19.9 20.3 20.1 0.54"]}, "run_times": ["r²SCAN ground state, with core levels and field gradients, in VASP, 2 runs (153 atoms): 464 to 498 s each on 16 vCPUs (AMD EPYC).", "LAK ground state, with core levels and field gradients, in VASP (153 atoms): 569 s on 16 vCPUs (AMD EPYC).", "HSE06 ground state, with core levels and field gradients, in VASP (153 atoms): 2,219 s on 16 vCPUs (AMD EPYC)."]}